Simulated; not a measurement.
{"material": "monolayer ZrS₃ on In(101)", "family": "contacts to monolayer semiconductors", "design": {"channel": "ZrS3", "contact": "In", "face": null}, "system": "monolayer ZrS₃ on In(101)", "channel": "ZrS₃", "contact": "In", "contact_structure": "body-centred tetragonal", "contact_face": "(101)", "method": "One unstrained sheet on a slab of the contact, relaxed in r²SCAN+rVV10 by our DFT code, with 0.1 eV of Gaussian smearing, from a structure that the learned potential PET-MAD had chosen and relaxed. The free sheet's HSE06 band edges, with spin–orbit shifts from r²SCAN in VASP, are placed by the electrostatic potential at the sheet's innermost atoms. The values are the cells' weighted mean.", "check_against_measurements": {"summary": "Against published spectra of 18 monolayers on clean conductors (such as those of Bruix et al.), hole barriers were 0.20 eV off (root mean square, and 0.64 at worst), and the change from one channel to another 0.13 eV off, while three monolayer transistors' electron barriers (Xing et al. and Liu et al.) were 0.16 to 0.63 eV under the calculated ones. The change from one contact to another is much less sure: in those spectra it was 0.23 eV off, no better than predicting no change (0.20), and in devices, mostly of thicker flakes that were calculated as one sheet, it was 0.34 eV off against 0.42, a gain that rests on one laboratory's series, with only 5 of 14 large calculated changes measured at half their size or more. One more measured contact gave no result, as its relaxation didn't settle. A later comparison, with one spectrum each of MoSSe, WSSe, PtTe₂, phosphorene, arsenene and PbI₂ (such as that of Sakano et al.), was worse: their hole barriers were 0.38 eV off (0.73 for phosphorene), and a change of channel 0.41 eV, against 0.73 for predicting none. Beyond those, only the dichalcogenides of Mo and W, PtSe₂, InSe and GaSe were compared. The other properties, the metallic compounds and most of the other contacts weren't.", "properties": {"electron barrier": {"bar": "missed, with an error of 0.23 eV in a change of contact in spectra, against 0.20 for predicting no change, though it met the bar in devices and, over all the spectra, for a change of channel", "least_change_taken_as_resolved": "0.45 eV"}, "hole barrier": {"bar": "missed, with an error of 0.23 eV in a change of contact in spectra, against 0.20 for predicting no change, though it met the bar in devices and, over all the spectra, for a change of channel", "least_change_taken_as_resolved": "0.45 eV"}}, "failed": {"a barrier's change between two contacts, against spectra": "an error in a change of 0.23 eV, against a bar of 0.40 and 0.20 for predicting no change, though it beat that against devices"}}, "limits": "This is an ideal, clean and static contact to an undoped sheet, unlike a metal that is evaporated straight onto one. The free sheet's edges are moved rigidly, which leaves out the contact's screening of the gap and the mixing of their states. Barriers read from transistors can be far lower. Only pure Fe, Co and Ni have spin, and no charge density wave is looked for. The sheet can shift one thin slab's work function by up to about 0.3 eV.", "definitions": "The electron barrier is the sheet's conduction edge less the Fermi level, and the hole barrier the Fermi level less its valence edge. The spacing is between the two facing planes of atoms. The work of separation parts the two without letting either relax.", "free_sheet": {"structure": "ZrSe₃ type", "lattice_A": [3.635, 5.155], "ionisation_energy_eV": 6.634, "electron_affinity_eV": 4.61}, "values": {"electron_barrier_eV": 0.049, "hole_barrier_eV": 1.975, "work_function_of_slab_underside_eV": 3.926, "vacuum_level_change_on_adding_sheet_eV": 0.785, "rigid_work_of_separation_J_per_m2": 0.441, "spacing_between_outer_planes_A": 3.169}, "cells": [{"contact_thickness": "4 planes", "contact_strains": [0.0026, -0.0177], "area_A2": 112.42, "weight": 0.5, "values": {"electron_barrier_eV": 0.043, "hole_barrier_eV": 1.98, "work_function_of_slab_underside_eV": 3.855, "vacuum_level_change_on_adding_sheet_eV": 0.843, "rigid_work_of_separation_J_per_m2": 0.458, "spacing_between_outer_planes_A": 3.155}, "largest_force_eV_per_A": 0.015, "structure_from_learned_potential": {"cell_A": [[3.635, 5.155, 0.0], [-14.539, 10.31, 0.0], [0.0, 0.0, 31.3]], "symbols": ["Zr", "Zr", "S", "S", "S", "S", "S", "S", "Zr", "Zr", "S", "S", "S", "S", "S", "S", "Zr", "Zr", "S", "S", "S", "S", "S", "S", "Zr", "Zr", "S", "S", "S", "S", "S", "S", "Zr", "Zr", "S", "S", "S", "S", "S", "S", "Zr", "Zr", "S", "S", "S", "S", "S", "S", "In", "In", "In", "In", "In", "In", "In", "In", "In", "In", "In", "In", "In", "In", "In", "In", "In", "In", "In", "In", "In", "In", "In", "In", "In", "In", "In", "In", "In", "In", "In", "In", "In", "In", "In", "In", "In", "In", "In", "In", "In", "In", "In", "In", "In", "In", "In", "In"], "positions_A": [[-13.632, 17.105, 22.735], [-11.812, 19.683, 19.966], [-13.622, 18.638, 18.364], [-11.821, 18.143, 24.29], [-13.638, 20.707, 18.318], [-11.817, 21.224, 24.287], [-13.63, 19.685, 21.795], [-11.812, 22.261, 20.836], [-9.997, 11.948, 22.748], [-8.182, 14.533, 19.975], [-9.985, 13.472, 18.38], [-8.179, 12.985, 24.297], [-10.016, 15.542, 18.33], [-8.182, 16.068, 24.3], [-9.996, 14.526, 21.809], [-8.18, 17.102, 20.854], [-9.999, 17.104, 22.745], [-8.175, 19.68, 19.974], [-9.983, 18.625, 18.375], [-8.183, 18.142, 24.295], [-10.005, 20.694, 18.323], [-8.185, 21.224, 24.294], [-9.999, 19.683, 21.802], [-8.178, 22.258, 20.845], [-6.36, 11.95, 22.746], [-4.548, 14.54, 19.977], [-6.355, 13.494, 18.367], [-4.54, 12.986, 24.29], [-6.371, 15.563, 18.339], [-4.542, 16.066, 24.299], [-6.363, 14.528, 21.809], [-4.543, 17.107, 20.854], [-2.725, 6.798, 22.731], [-0.907, 9.381, 19.963], [-2.726, 8.348, 18.359], [-0.912, 7.834, 24.284], [-2.73, 10.417, 18.331], [-0.906, 10.914, 24.285], [-2.724, 9.377, 21.794], [-0.907, 11.956, 20.838], [-2.724, 11.951, 22.736], [-0.914, 14.543, 19.968], [-2.728, 13.498, 18.377], [-0.908, 12.987, 24.284], [-2.748, 15.567, 18.331], [-0.903, 16.067, 24.292], [-2.723, 14.531, 21.804], [-0.911, 17.11, 20.847], [-10.34, 5.486, 15.342], [-11.867, 8.293, 15.135], [-4.839, 2.913, 15.174], [-6.32, 5.701, 15.371], [-8.398, 7.948, 15.121], [-9.992, 10.804, 15.329], [0.283, 0.127, 15.284], [-1.272, 2.961, 15.154], [-3.06, 5.563, 15.319], [-4.625, 8.379, 15.133], [-12.351, 12.932, 15.167], [0.603, 5.486, 15.339], [-8.27, 5.865, 12.41], [-9.785, 8.872, 12.41], [-3.424, 2.428, 12.41], [-4.939, 5.435, 12.41], [-6.453, 8.442, 12.41], [-7.968, 11.449, 12.41], [-13.116, 9.301, 12.41], [-0.092, 1.999, 12.41], [-1.607, 5.006, 12.41], [-3.121, 8.012, 12.41], [-11.299, 11.879, 12.41], [1.725, 4.576, 12.41], [-6.848, 4.856, 9.733], [-8.363, 7.863, 9.733], [-2.002, 1.42, 9.733], [-3.517, 4.427, 9.733], [-5.031, 7.434, 9.733], [-6.545, 10.441, 9.733], [-11.694, 8.293, 9.733], [-13.209, 11.3, 9.733], [-0.185, 3.997, 9.733], [-1.699, 7.004, 9.733], [-9.877, 10.87, 9.733], [-11.392, 13.877, 9.733], [-5.426, 3.848, 7.0], [-6.941, 6.855, 7.0], [-0.58, 0.411, 7.0], [-2.094, 3.418, 7.0], [-3.609, 6.425, 7.0], [-5.123, 9.432, 7.0], [-10.272, 7.284, 7.0], [-11.787, 10.291, 7.0], [1.237, 2.989, 7.0], [-0.277, 5.996, 7.0], [-8.455, 9.862, 7.0], [-9.97, 12.869, 7.0]]}, "structure_after_dft": {"cell_A": [[3.635, 5.155, 0.0], [-14.539, 10.31, 0.0], [0.0, 0.0, 31.3]], "symbols": ["Zr", "Zr", "S", "S", "S", "S", "S", "S", "Zr", "Zr", "S", "S", "S", "S", "S", "S", "Zr", "Zr", "S", "S", "S", "S", "S", "S", "Zr", "Zr", "S", "S", "S", "S", "S", "S", "Zr", "Zr", "S", "S", "S", "S", "S", "S", "Zr", "Zr", "S", "S", "S", "S", "S", "S", "In", "In", "In", "In", "In", "In", "In", "In", "In", "In", "In", "In", "In", "In", "In", "In", "In", "In", "In", "In", "In", "In", "In", "In", "In", "In", "In", "In", "In", "In", "In", "In", "In", "In", "In", "In", "In", "In", "In", "In", "In", "In", "In", "In", "In", "In", "In", "In"], "positions_A": [[-13.631, 17.102, 22.71], [-11.814, 19.676, 19.962], [-13.627, 18.641, 18.359], [-11.815, 18.138, 24.279], [-13.635, 20.715, 18.347], [-11.812, 21.221, 24.278], [-13.63, 19.681, 21.819], [-11.813, 22.257, 20.829], [-9.997, 11.947, 22.718], [-8.181, 14.524, 19.966], [-9.985, 13.477, 18.368], [-8.179, 12.983, 24.287], [-10.006, 15.552, 18.35], [-8.182, 16.067, 24.284], [-9.997, 14.524, 21.823], [-8.179, 17.1, 20.838], [-9.998, 17.102, 22.714], [-8.175, 19.674, 19.962], [-9.988, 18.628, 18.368], [-8.181, 18.138, 24.283], [-10.002, 20.703, 18.344], [-8.181, 21.221, 24.28], [-9.997, 19.679, 21.818], [-8.179, 22.254, 20.832], [-6.36, 11.949, 22.721], [-4.542, 14.531, 19.972], [-6.348, 13.495, 18.361], [-4.54, 12.984, 24.286], [-6.366, 15.57, 18.369], [-4.544, 16.067, 24.286], [-6.363, 14.526, 21.826], [-4.542, 17.105, 20.842], [-2.724, 6.793, 22.711], [-0.908, 9.373, 19.962], [-2.726, 8.346, 18.354], [-0.908, 7.828, 24.279], [-2.726, 10.421, 18.359], [-0.905, 10.912, 24.28], [-2.725, 9.373, 21.821], [-0.907, 11.952, 20.834], [-2.724, 11.949, 22.716], [-0.909, 14.535, 19.966], [-2.723, 13.497, 18.371], [-0.905, 12.983, 24.282], [-2.738, 15.572, 18.358], [-0.905, 16.067, 24.285], [-2.723, 14.528, 21.827], [-0.909, 17.107, 20.84], [-10.334, 5.512, 15.264], [-11.88, 8.322, 15.154], [-4.844, 3.021, 15.17], [-6.371, 5.807, 15.282], [-8.467, 8.043, 15.183], [-10.027, 10.866, 15.255], [0.2, 0.106, 15.174], [-1.338, 2.965, 15.161], [-3.053, 5.643, 15.229], [-4.608, 8.427, 15.143], [-12.462, 12.939, 15.187], [0.515, 5.51, 15.252], [-8.27, 5.865, 12.4], [-9.785, 8.872, 12.4], [-3.424, 2.428, 12.4], [-4.939, 5.435, 12.4], [-6.453, 8.442, 12.4], [-7.968, 11.449, 12.4], [-13.116, 9.301, 12.4], [-0.092, 1.999, 12.4], [-1.607, 5.006, 12.4], [-3.121, 8.012, 12.4], [-11.299, 11.879, 12.4], [1.725, 4.576, 12.4], [-6.848, 4.856, 9.754], [-8.363, 7.863, 9.754], [-2.002, 1.42, 9.754], [-3.517, 4.427, 9.754], [-5.031, 7.434, 9.754], [-6.545, 10.441, 9.754], [-11.694, 8.293, 9.754], [-13.209, 11.3, 9.754], [-0.185, 3.997, 9.754], [-1.699, 7.004, 9.754], [-9.877, 10.87, 9.754], [-11.392, 13.877, 9.754], [-5.426, 3.848, 7.046], [-6.941, 6.855, 7.046], [-0.58, 0.411, 7.046], [-2.094, 3.418, 7.046], [-3.609, 6.425, 7.046], [-5.123, 9.432, 7.046], [-10.272, 7.284, 7.046], [-11.787, 10.291, 7.046], [1.237, 2.989, 7.046], [-0.277, 5.996, 7.046], [-8.455, 9.862, 7.046], [-9.97, 12.869, 7.046]]}}, {"contact_thickness": "5 planes", "contact_strains": [0.0026, -0.0177], "area_A2": 112.42, "weight": 0.5, "values": {"electron_barrier_eV": 0.055, "hole_barrier_eV": 1.969, "work_function_of_slab_underside_eV": 3.998, "vacuum_level_change_on_adding_sheet_eV": 0.727, "rigid_work_of_separation_J_per_m2": 0.425, "spacing_between_outer_planes_A": 3.184}, "largest_force_eV_per_A": 0.024, "structure_from_learned_potential": {"cell_A": [[3.635, 5.155, 0.0], [-14.539, 10.31, 0.0], [0.0, 0.0, 34.054]], "symbols": ["Zr", "Zr", "S", "S", "S", "S", "S", "S", "Zr", "Zr", "S", "S", "S", "S", "S", "S", "Zr", "Zr", "S", "S", "S", "S", "S", "S", "Zr", "Zr", "S", "S", "S", "S", "S", "S", "Zr", "Zr", "S", "S", "S", "S", "S", "S", "Zr", "Zr", "S", "S", "S", "S", "S", "S", "In", "In", "In", "In", "In", "In", "In", "In", "In", "In", "In", "In", "In", "In", "In", "In", "In", "In", "In", "In", "In", "In", "In", "In", "In", "In", "In", "In", "In", "In", "In", "In", "In", "In", "In", "In", "In", "In", "In", "In", "In", "In", "In", "In", "In", "In", "In", "In", "In", "In", "In", "In", "In", "In", "In", "In", "In", "In", "In", "In"], "positions_A": [[-13.593, 17.117, 25.491], [-11.776, 19.698, 22.721], [-13.585, 18.655, 21.122], [-11.78, 18.155, 27.044], [-13.607, 20.723, 21.077], [-11.776, 21.236, 27.044], [-13.59, 19.699, 24.554], [-11.774, 22.275, 23.594], [-9.959, 11.964, 25.501], [-8.144, 14.546, 22.728], [-9.946, 13.488, 21.133], [-8.144, 13.002, 27.053], [-9.977, 15.557, 21.087], [-8.144, 16.083, 27.053], [-9.958, 14.541, 24.562], [-8.142, 17.117, 23.606], [-9.96, 17.118, 25.497], [-8.137, 19.695, 22.726], [-9.945, 18.642, 21.126], [-8.145, 18.157, 27.048], [-9.97, 20.711, 21.08], [-8.145, 21.236, 27.048], [-9.96, 19.696, 24.555], [-8.141, 22.272, 23.599], [-6.322, 11.967, 25.504], [-4.509, 14.554, 22.735], [-6.311, 13.51, 21.12], [-4.504, 13.003, 27.05], [-6.334, 15.578, 21.098], [-4.506, 16.083, 27.054], [-6.326, 14.544, 24.564], [-4.504, 17.122, 23.61], [-2.687, 6.811, 25.491], [-0.87, 9.396, 22.724], [-2.686, 8.363, 21.12], [-0.872, 7.846, 27.041], [-2.696, 10.432, 21.094], [-0.868, 10.928, 27.046], [-2.686, 9.392, 24.556], [-0.869, 11.971, 23.599], [-2.686, 11.967, 25.496], [-0.876, 14.558, 22.73], [-2.685, 13.512, 21.137], [-0.869, 13.003, 27.044], [-2.711, 15.581, 21.091], [-0.867, 16.084, 27.052], [-2.685, 14.547, 24.564], [-0.872, 17.126, 23.607], [-10.363, 5.475, 18.088], [-11.856, 8.315, 17.892], [-4.877, 2.908, 17.933], [-6.346, 5.72, 18.127], [-8.435, 7.95, 17.893], [-9.997, 10.839, 18.072], [0.271, 0.127, 18.026], [-1.244, 3.009, 17.909], [-3.097, 5.554, 18.071], [-4.631, 8.386, 17.89], [-12.377, 12.942, 17.931], [0.619, 5.543, 18.088], [-8.27, 5.865, 15.163], [-9.785, 8.872, 15.163], [-3.424, 2.428, 15.163], [-4.939, 5.435, 15.163], [-6.453, 8.442, 15.163], [-7.968, 11.449, 15.163], [-13.116, 9.301, 15.163], [-0.092, 1.999, 15.163], [-1.607, 5.006, 15.163], [-3.121, 8.012, 15.163], [-11.299, 11.879, 15.163], [1.725, 4.576, 15.163], [-6.848, 4.856, 12.447], [-8.363, 7.863, 12.447], [-2.002, 1.42, 12.447], [-3.517, 4.427, 12.447], [-5.031, 7.434, 12.447], [-6.545, 10.441, 12.447], [-11.694, 8.293, 12.447], [-13.209, 11.3, 12.447], [-0.185, 3.997, 12.447], [-1.699, 7.004, 12.447], [-9.877, 10.87, 12.447], [-11.392, 13.877, 12.447], [-5.426, 3.848, 9.746], [-6.941, 6.855, 9.746], [-0.58, 0.411, 9.746], [-2.094, 3.418, 9.746], [-3.609, 6.425, 9.746], [-5.123, 9.432, 9.746], [-10.272, 7.284, 9.746], [-11.787, 10.291, 9.746], [1.237, 2.989, 9.746], [-0.277, 5.996, 9.746], [-8.455, 9.862, 9.746], [-9.97, 12.869, 9.746], [-4.004, 2.84, 7.0], [-5.519, 5.846, 7.0], [-13.697, 9.713, 7.0], [-0.672, 2.41, 7.0], [-2.187, 5.417, 7.0], [-3.701, 8.424, 7.0], [-8.85, 6.276, 7.0], [-10.365, 9.283, 7.0], [-11.879, 12.29, 7.0], [1.145, 4.987, 7.0], [-7.033, 8.853, 7.0], [-8.548, 11.86, 7.0]]}, "structure_after_dft": {"cell_A": [[3.635, 5.155, 0.0], [-14.539, 10.31, 0.0], [0.0, 0.0, 34.054]], "symbols": ["Zr", "Zr", "S", "S", "S", "S", "S", "S", "Zr", "Zr", "S", "S", "S", "S", "S", "S", "Zr", "Zr", "S", "S", "S", "S", "S", "S", "Zr", "Zr", "S", "S", "S", "S", "S", "S", "Zr", "Zr", "S", "S", "S", "S", "S", "S", "Zr", "Zr", "S", "S", "S", "S", "S", "S", "In", "In", "In", "In", "In", "In", "In", "In", "In", "In", "In", "In", "In", "In", "In", "In", "In", "In", "In", "In", "In", "In", "In", "In", "In", "In", "In", "In", "In", "In", "In", "In", "In", "In", "In", "In", "In", "In", "In", "In", "In", "In", "In", "In", "In", "In", "In", "In", "In", "In", "In", "In", "In", "In", "In", "In", "In", "In", "In", "In"], "positions_A": [[-13.59, 17.119, 25.486], [-11.772, 19.695, 22.736], [-13.584, 18.656, 21.142], [-11.774, 18.154, 27.056], [-13.598, 20.73, 21.124], [-11.772, 21.238, 27.055], [-13.59, 19.698, 24.595], [-11.773, 22.275, 23.606], [-9.956, 11.964, 25.491], [-8.141, 14.542, 22.738], [-9.944, 13.494, 21.145], [-8.139, 13.0, 27.062], [-9.968, 15.569, 21.125], [-8.141, 16.084, 27.059], [-9.957, 14.542, 24.597], [-8.138, 17.117, 23.612], [-9.957, 17.119, 25.488], [-8.135, 19.692, 22.735], [-9.947, 18.646, 21.148], [-8.14, 18.155, 27.058], [-9.965, 20.72, 21.121], [-8.14, 21.238, 27.056], [-9.956, 19.697, 24.594], [-8.139, 22.272, 23.608], [-6.32, 11.966, 25.494], [-4.502, 14.547, 22.743], [-6.306, 13.508, 21.141], [-4.5, 13.001, 27.061], [-6.328, 15.582, 21.14], [-4.504, 16.084, 27.061], [-6.323, 14.543, 24.599], [-4.502, 17.121, 23.615], [-2.685, 6.811, 25.487], [-0.868, 9.391, 22.738], [-2.683, 8.358, 21.14], [-0.867, 7.845, 27.056], [-2.69, 10.432, 21.134], [-0.867, 10.929, 27.057], [-2.685, 9.39, 24.596], [-0.868, 11.968, 23.61], [-2.684, 11.966, 25.49], [-0.871, 14.55, 22.74], [-2.679, 13.511, 21.147], [-0.866, 13.0, 27.059], [-2.699, 15.585, 21.133], [-0.867, 16.085, 27.06], [-2.684, 14.545, 24.6], [-0.868, 17.123, 23.614], [-10.323, 5.499, 17.992], [-11.863, 8.306, 17.906], [-4.857, 3.009, 17.935], [-6.421, 5.774, 18.0], [-8.477, 8.053, 17.948], [-10.04, 10.878, 17.989], [0.224, 0.097, 17.925], [-1.313, 2.957, 17.928], [-3.06, 5.609, 17.974], [-4.626, 8.366, 17.919], [-12.474, 12.963, 17.929], [0.521, 5.523, 17.986], [-8.27, 5.865, 15.158], [-9.785, 8.872, 15.158], [-3.424, 2.428, 15.158], [-4.939, 5.435, 15.158], [-6.453, 8.442, 15.158], [-7.968, 11.449, 15.158], [-13.116, 9.301, 15.158], [-0.092, 1.999, 15.158], [-1.607, 5.006, 15.158], [-3.121, 8.012, 15.158], [-11.299, 11.879, 15.158], [1.725, 4.576, 15.158], [-6.848, 4.856, 12.439], [-8.363, 7.863, 12.439], [-2.002, 1.42, 12.439], [-3.517, 4.427, 12.439], [-5.031, 7.434, 12.439], [-6.545, 10.441, 12.439], [-11.694, 8.293, 12.439], [-13.209, 11.3, 12.439], [-0.185, 3.997, 12.439], [-1.699, 7.004, 12.439], [-9.877, 10.87, 12.439], [-11.392, 13.877, 12.439], [-5.426, 3.848, 9.735], [-6.941, 6.855, 9.735], [-0.58, 0.411, 9.735], [-2.094, 3.418, 9.735], [-3.609, 6.425, 9.735], [-5.123, 9.432, 9.735], [-10.272, 7.284, 9.735], [-11.787, 10.291, 9.735], [1.237, 2.989, 9.735], [-0.277, 5.996, 9.735], [-8.455, 9.862, 9.735], [-9.97, 12.869, 9.735], [-4.004, 2.84, 7.011], [-5.519, 5.846, 7.011], [-13.697, 9.713, 7.011], [-0.672, 2.41, 7.011], [-2.187, 5.417, 7.011], [-3.701, 8.424, 7.011], [-8.85, 6.276, 7.011], [-10.365, 9.283, 7.011], [-11.879, 12.29, 7.011], [1.145, 4.987, 7.011], [-7.033, 8.853, 7.011], [-8.548, 11.86, 7.011]]}}], "notes_on_the_results": {"notes": ["in the first cell, the contact's top atoms have rearranged, by up to 1.05 Å over the learned potential's relaxation and DFT's, while the slab's underside was held flat, so the barriers and the step in the vacuum level include any change that this makes in the contact", "in the second cell, the contact's top atoms have rearranged, by up to 1.04 Å over the learned potential's relaxation and DFT's, while the slab's underside was held flat, so the barriers and the step in the vacuum level include any change that this makes in the contact", "in the slab's own method the sheet's conduction edge lies at −0.16 eV from the Fermi level, so with 0.1 eV of smearing electrons enter that band and hold the Fermi level there; the electron barrier uses HSE06's edge with its spin–orbit shift, which lies at +0.21 eV from that one"]}, "run_times": ["starting structure from the learned potential PET-MAD, 2 runs (96 to 108 atoms): 91 to 107 s each on 16 vCPUs (AMD EPYC).", "r²SCAN+rVV10 relaxation in our DFT code, 2 runs (96 to 108 atoms): 316 to 358 s each on 60 vCPUs (AMD EPYC).", "r²SCAN+rVV10 single point in our DFT code, 2 runs (96 to 108 atoms): 122 to 132 s each on 60 vCPUs (AMD EPYC).", "r²SCAN+rVV10 single points on the whole and its two parts in our DFT code, 2 runs (96 to 108 atoms): 155 to 237 s each on 60 vCPUs (AMD EPYC)."]}